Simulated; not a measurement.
{"formula": "La6Ir2Se3S", "space_group": "C2/m", "property": "plasma frequency and Fermi velocity", "method": {"name": "r²SCAN+rVV10", "program": "The DFT code and BoltzTraP2 26.3.1", "known_error": "In our tests on 28 metals, its plasma frequencies missed the measured ones by 13% in the median and were mostly too high, most of all in the magnets Fe and FeSn, at 1.7 and 2.6 times the measured."}, "notes": ["BoltzTraP2 interpolated the bands from 1352 irreducible k-points. The sums over the Fermi surface are at 300 K, without spin–orbit coupling. The plasma frequency is Drude's, unscreened. All electrons are taken to have one mean free path λ, which isn't calculated. Correlations that make electrons heavier are left out."], "structure": {"cell": {"a": 18.788, "b": 4.191, "c": 8.74, "beta": 105.81}, "sites": [["La", "4i", 0.1677, 0, 0.608], ["La", "4i", 0.1728, 0, 0.0717], ["La", "4i", 0.4897, 0, 0.2492], ["Ir", "4i", 0.334, 0, 0.1677], ["Se", "2a", 0, 0, 0], ["Se", "4i", 0.3397, 0, 0.6606], ["S", "2c", 0, 0, 0.5]], "relaxed_in": "r²SCAN+rVV10", "starting_structure": "a calculated one from the Alexandria database"}, "values": {"plasma_frequency_eV": 2.05, "rms_fermi_velocity_1e5_m_per_s": 2.77, "resistivity_times_mean_free_path_1e-16_ohm_m2": 36.7, "lowest_plasma_frequency_eV": 1.48, "highest_plasma_frequency_eV": 2.36, "resistivity_times_mean_free_path_along_best_axis_1e-16_ohm_m2": 27.6, "resistivity_times_mean_free_path_along_worst_axis_1e-16_ohm_m2": 56.5}, "ground_state": {"method": "r²SCAN+rVV10", "program": "dft", "energy_above_hull_meV_per_atom": 5, "magnetic_order": "none"}, "notes_on_the_results": {"notes": ["The plasma frequency is 2.36 eV along b, 2.20 at 2° from c and 1.48 at 2° from the normal to the bc plane, with a root mean square of 2.05. On their own k-mesh, these sums have 0.58 states per eV and atom at the Fermi level.", "The resistivity times λ is 27.6 × 10⁻¹⁶ Ω m² along b, 36.0 at 2° from c and 56.5 at 2° from the normal to the bc plane, with a harmonic mean of 36.7."]}, "run_times": {"this_property": ["r²SCAN+rVV10 single point with band energies, 7 runs (12 atoms, 160 k-points): from 20 s (bands at 69 k-points) to 82 s (bands at 1,352 k-points) on 16 vCPUs (AMD EPYC), summing to 4.6 min.", "BoltzTraP2, band interpolation and Boltzmann transport, 4 runs (12 atoms): from 3 s (5 bands, 69 irreducible k-points) to 11 s (6 bands, 1,352 irreducible k-points) on 4 vCPUs (AMD EPYC), summing to 22 s.", "Together these used 75 vCPU-minutes."]}}